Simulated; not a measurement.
{"property": "adsorption energy", "adsorbate": "Cl2", "adsorbate_name": "chlorine", "adsorbate_formula": "Cl2", "surface": "Ir(111), with a quarter layer of O in fcc hollows (2×2)", "series": ["Adsorption of the halogens on Ir(111), with a quarter layer of O in fcc hollows (2×2), changing the halogen", "Adsorption of chlorinating gases on Ir(111), with a quarter layer of O in fcc hollows (2×2), changing the gas", "Adsorption of Cl2 on metals with adsorbed O, changing the metal, with its usual cover of O"], "definition": "The energy of the slab with one adsorbate, less those of the relaxed clean slab and the free adsorbate, so that a negative one means binding. It has no zero-point, thermal or spin–orbit term.", "method": "Plane-wave PAW DFT, with a dipole correction and Gaussian smearing of 0.2 eV, extrapolated to none. r²SCAN+rVV10 relaxed the slabs at a cutoff of 570 eV with a shifted 2×2 mesh, and their energies are single points with a shifted 3×3 mesh. rev-vdW-DF2, vdW-DF2 and RPBE each relaxed the lowest structure and its references again, with no search of its own (so a looser form may be lower in it) and with the slab scaled to its own lattice, at 510 eV (570 for vdW-DF2). The free adsorbate is in a box, at Γ with 0.01 eV of smearing. The DFT code's cutoffs are the middle of a smooth edge, and its single points have its search for lower electronic states. The slab's runs have no spin.", "slab": "The slab was cut from the bulk crystal, with 4 atomic layers. The lowest 2 are held at the bulk's places. Its cell has 64 Ir and 4 O, and one adsorbate on one side, which is 0.98 per nm².", "search": "The learned potential PET-MAD with D3 and another learned potential proposed poses from 208 starts and 24 further moves. DFT took a few steps in 17 trials, and went on to relax 5. The search was for the whole molecule, and didn't look for its reactions, whose products may lie much lower. Starts were put in contact, so a barrier may lie between the gas and a structure here.", "known_errors": "This sort of face wasn't checked against measurements. On others r²SCAN+rVV10 mostly bound small adsorbates too strongly, with mean errors of 23% for atoms, radicals and CO on bare metals, 31% for other molecules there and 41% on bare conducting compounds. Against the RPA on its own structures, on Cu, Ru, Mo and TiN, r²SCAN+rVV10 bound molecules more strongly by 0.42 eV on average (44%, in 38 cases), and atoms and radicals by 0.45 eV (12%, in 17). rev-vdW-DF2 did so by 21% and 13%. In 70 random cases, two searches that were at least as thorough as this one differed by over 0.05 eV in five (by up to 1.2 eV, or about 50%), and in a sixth only one of them found a minimum with the molecule whole. So a lower structure is missed in a few per cent or more. In 25 cases, 1.3 to 2 times the area moved the energy by 0.02 eV on average (1%), and 0.19 at most. On ten metallic faces two more held layers moved CO's and O's energies by 0.06 eV on average (2%), and by 0.13 at most. ", "adsorption_energy_eV": {"r²SCAN+rVV10": -1.1, "rev-vdW-DF2": -0.99, "vdW-DF2": null, "RPBE": -0.36}, "why_null": {"vdW-DF2": "It didn't keep this form in that functional. It is split into 2 × Cl (bonded to the surface's Ir). Within the adsorbate 1 Cl–Cl bond opened."}, "agreement": "The 3 functionals agree on the sign. They span 0.74 eV, or 67% of r²SCAN+rVV10's value.", "lower_product_from_another_start": {"about": "So in r²SCAN+rVV10 the whole adsorbate is at best metastable. The barrier to this wasn't calculated and may be high, and other products may lie lower.", "binding": "It is split into 2 × Cl (bonded to the surface's Ir). Within the adsorbate 1 Cl–Cl bond opened. Within the slab 2 Ir–O bonds opened and 2 Ir–O bonds formed.", "energy_from_the_same_zero_eV": {"r²SCAN+rVV10": -3.27, "rev-vdW-DF2": -2.91, "vdW-DF2": -2.26, "RPBE": -2.03}}, "log10_of_the_desorption_rate_per_s": {"about": "Only an estimate, which takes the binding energy for the barrier. Its prefactor of 1e15 per second is assumed, and could be off by two or three powers of ten. Each 0.1 eV of error in the energy is about another, and r²SCAN+rVV10 mostly binds too strongly, so the true rate is probably higher, and may lie outside the range. A reaction may come first.", "150 °C": {"r²SCAN+rVV10": 2, "range_over_the_functionals": [2, 11]}, "300 °C": {"r²SCAN+rVV10": 5, "range_over_the_functionals": [5, 12]}}, "in_r²SCAN+rVV10": {"geometry": {"about": "A bond here is a distance within 0.4 Å of the sum of two covalent radii, or 0.3 Å with H.", "binding": "1 of its Cl is bonded to 1 Ir of the surface.", "bonds_to_the_surface": {"adsorbate Cl to surface Ir": {"ang": [2.29], "bond_index_ICOBI": [0.45]}}, "height_of_its_lowest_Cl_over_the_outermost_O_ang": 1.05, "its_most_changed_bonds_free_and_adsorbed_ang": {"Cl–Cl": [[1.99, 2.239]]}, "largest_move_in_the_slab_but_for_H_ang": {"Ir": 0.08}, "shortest_distance_to_its_periodic_images_ang": 9.53}, "parts_of_the_energy_eV": {"straining_the_slab": 0.06, "straining_the_adsorbate": 0.43, "joining_the_two_in_those_shapes": -1.59}, "rVV10's_term_within_the_whole_eV": -0.3, "bader_charges_e": {"net_on_the_adsorbate's_atoms": -0.26, "at_its_closest_bonds_before_and_after": {"adsorbate Cl": [0.0, -0.08], "surface Ir": [-0.06, 0.09]}}, "dipole_of_the_free_adsorbate_debye": 0.0, "work_function_clean_and_covered_eV": [5.76, 6.14], "d_band_centre_of_the_clean_site_from_the_fermi_level_eV": {"Ir": -2.27}, "vibrations": {"about": "Harmonic and unscaled. The slab is fixed but for atoms bonded to the adsorbate (unless 6.5 or more times as heavy as their partner), so some modes are partly the slab's. The zero-point change is with all of it fixed. The adsorbed list has only modes with over 12% of their kinetic energy on the adsorbate. Modes against the surface are rough, and those under 100 cm⁻¹ aren't listed.", "free_per_cm": [554], "adsorbed_per_cm": [288, 235, 126, 104], "change_of_zero_point_energy_on_adsorption_eV": 0.01}, "structure": {"about": "In Å, from the slab's nearest atom, with z along the outward normal.", "cell_ang": [[10.844, 0.0, 0.0], [-5.422, 9.391, 0.0], [0.0, 0.0, 25.0]], "adsorbate": ["Cl -0.94 0.64 3.75", "Cl 0.44 -0.26 2.23"], "nearest_atoms_of_the_slab": ["Ir 0.00 0.00 0.00", "O -0.02 -3.15 1.18", "O 2.72 1.59 1.18", "Ir 1.43 -2.34 0.00", "Ir 2.74 -0.06 0.00", "O -2.71 1.56 1.17", "Ir -1.44 -2.33 -0.01", "Ir 1.30 2.41 -0.01", "Ir -2.73 -0.08 -0.01", "Ir -1.29 2.40 -0.01"]}}, "as_the_other_functionals_relaxed_it": {"rev-vdW-DF2": {"lattice_longer_by_percent": 0.6, "bond_from_its_Cl_to_Ir_ang": 2.31}, "RPBE": {"lattice_longer_by_percent": 1.4, "bond_from_its_Cl_to_Ir_ang": 2.34}}, "orbital_levels_from_the_vacuum_eV": {"about": "An empty level within 1.2 eV of the vacuum is left out.", "r²SCAN+rVV10": {"free_adsorbate": {"highest_filled": -7.58, "lowest_empty": -4.12}}}, "runs_below": "They are those on the slab with its adsorbate, and any that ran out of memory. The references' had like inputs, and are left out with their warnings. The first steps were stopped after six on purpose, which the DFT code can call a failure.", "run_times": ["relaxations with a learned potential, and not DFT (70 atoms): 16 s on one shared H100.", "search for poses with the learned potential PET-MAD-S 1.6.0 and D3 (70 atoms): 566 s on 16 vCPUs (AMD EPYC).", "r²SCAN+rVV10 first steps from several poses in the DFT code, 5 runs (70 atoms): 449 to 1,950 s each on 8 vCPUs (AMD EPYC, Intel Xeon).", "r²SCAN+rVV10 relaxation, 4 runs (70 atoms): 383 to 652 s each on 8 vCPUs (AMD EPYC, Intel Xeon).", "r²SCAN+rVV10 forces at displaced structures, for vibrations, in the DFT code (70 atoms): 4,005 s on 8 vCPUs (Intel Xeon).", "r²SCAN+rVV10 single point, 2 runs (70 atoms): 696 to 983 s each on 8 vCPUs (Intel Xeon).", "rev-vdW-DF2 relaxation, 2 runs (70 atoms): 109 to 177 s each on 8 vCPUs (AMD EPYC, Intel Xeon).", "rev-vdW-DF2 single point, 2 runs (70 atoms): 73 to 163 s each on 8 vCPUs (AMD EPYC, Intel Xeon).", "vdW-DF2 relaxation, 2 runs (70 atoms): 180 to 901 s each on 8 vCPUs (AMD EPYC, Intel Xeon).", "vdW-DF2 single point, 2 runs (70 atoms): 212 to 250 s each on 8 vCPUs (Intel Xeon).", "RPBE relaxation, 2 runs (70 atoms): 118 to 184 s each on 8 vCPUs (AMD EPYC, Intel Xeon).", "RPBE single point, 2 runs (70 atoms): 93 to 265 s each on 8 vCPUs (AMD EPYC, Intel Xeon)."]}